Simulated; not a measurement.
{"formula": "SrCuAu4Ga2", "space_group": "R-3m", "property": "Mössbauer parameters", "of": {"nucleus": "197Au"}, "method": {"name": "r²SCAN", "program": "dft", "known_error": "Those of linear gold(I) were 11 to 38% too small, and those of square-planar gold(III) up to 1.9 mm/s off, most of all where the measured one is near zero."}, "notes": ["Spin–orbit coupling is left out, which can move the gradients at and beside Au. In our tests it moved some heavy elements' by next to nothing, and Bi's in Bi₂Se₃ by over half.", "The line was fitted to shifts from −1.47 to +2.45 mm/s, so one outside that range may be further off."], "caution": "Some of these results are doubtful; see the notes after them.", "values": {"sites": {"Au1": {"isomer_shift_mm_per_s": null, "quadrupole_splitting_mm_per_s": 0.82, "Vzz_1e21_V_per_m2": 7.73, "asymmetry": 0, "Vzz_axis": "along c (towards a neighbouring Ga)"}, "Au2": {"isomer_shift_mm_per_s": null, "quadrupole_splitting_mm_per_s": 0.45, "Vzz_1e21_V_per_m2": 4.23, "asymmetry": 0, "Vzz_axis": "along c (towards a neighbouring Cu)"}}}, "structure": {"cell": {"a": 4.405, "c": 27.949}, "sites": [["Sr", "3a", 0, 0, 0], ["Cu", "3b", 0, 0, 0.5], ["Au", "6c", 0, 0, 0.1391], ["Au", "6c", 0, 0, 0.4064], ["Ga", "6c", 0, 0, 0.2413]], "relaxed_in": "r²SCAN", "starting_structure": "a calculated one from the Alexandria database"}, "ground_state": {"method": "r²SCAN", "program": "dft", "energy_above_hull_meV_per_atom": 94, "magnetic_order": "none"}, "notes_on_the_results": {"notes": ["The parameters are for atoms at rest. Velocities are for the γ ray of 77.3 keV. The splitting has the sign of eQVzz, for the ground level's tabulated quadrupole moment Q of +547 mb (Stone, IAEA, INDC(NDS)-0833, 2021). A site's number counts its element's sites in the structure's order.", "At Au1 the isomer shift comes out as +1.50 mm/s.", "At Au2 the isomer shift comes out as +5.21 mm/s.", "At Au2, a coarser mesh of k-points changes the quadrupole splitting by 0.06 mm/s.", "By Löwdin's projections in the DFT code, Au1's d orbitals hold 9.69 electrons, and dxy + dx²−y² − (dxz + dyz)/2 − dz² is +0.01, with z along the axis of Vzz; Au2's d orbitals hold 9.63 electrons, and dxy + dx²−y² − (dxz + dyz)/2 − dz² is −0.06, with z along the axis of Vzz. These counts move charge from anions to cations, so they compare only between sites with like neighbours, and to about 0.03 electron. A positive imbalance makes Vzz more positive, but uneven p orbitals, which aren't counted, often outweigh it.", "The isomer shift is against a source in Pt, from the density at the nucleus by a straight line that is fitted to the measured shifts of 12 sites. It misses those by nearly a fifth of their range, so the shift isn't given as a value."]}, "run_times": {"this_property": ["r²SCAN single point with electric field gradients (8 atoms, 2,700 k-points): 2.5 min on 4 vCPUs (Intel Xeon).", "r²SCAN single point with electric field gradients on a coarser k-mesh as a check (8 atoms, 1,350 k-points): 46 s on 4 vCPUs (Intel Xeon).", "r²SCAN single point (8 atoms, 722 k-points): 35 s on 4 vCPUs (AMD EPYC).", "Together these used 15 vCPU-minutes."]}}